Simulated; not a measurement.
{"formula": "La2Co2O5", "space_group": "Pnma", "property": "band gap", "method": {"name": "HSE06, without phonons or spin–orbit coupling", "program": "dft", "known_error": "In our tests on 44 magnetic insulators of 3d metals, HSE06 missed the measured gap, mostly an edge of absorption, by 0.7 eV on average, and was usually too wide."}, "notes": ["Excitations within a partly filled d shell can absorb light far below this gap.", "The remaining notes are on the crystal's structure and ground state.", "r²SCAN+U can choose the wrong magnetic order, or give one to a crystal that really has none."], "values": {"band_gap_eV": 3.28, "gap_type": "direct", "valence_top_at": "Γ", "conduction_bottom_at": "Γ", "least_direct_gap_eV": 3.28, "sizes_of_the_largest_moments_within_atomic_spheres_μB": {"Co": 2.54}}, "structure": {"cell": {"a": 5.523, "b": 15.888, "c": 5.676}, "sites": [["La", "8d", 0.0303, 0.1125, 0.4862], ["Co", "4a", 0, 0, 0], ["Co", "4c", 0.0508, 0.25, 0.9467], ["O", "4c", 0.4071, 0.25, 0.8807], ["O", "8d", 0.0326, 0.6407, 0.9213], ["O", "8d", 0.284, 0.0172, 0.7821]], "relaxed_in": "r²SCAN+U (U = 2.3 eV on Co)", "starting_structure": "a calculated one from the Materials Project"}, "ground_state": {"method": "r²SCAN+U", "program": "dft", "energy_above_hull_meV_per_atom": 24, "band_gap_eV": 2.49, "magnetic_order": "antiferromagnetic"}, "run_times": {"this_property": ["HSE06 single point with band energies (36 atoms, 18 k-points, bands at 7 k-points, spin-polarised): 5.6 min on 32 vCPUs (AMD EPYC)."]}}